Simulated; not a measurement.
{"formula": "Ca10AlTi8NbSi10O50", "space_group": "P-1", "property": "Bader charges", "method": {"name": "r²SCAN, with Bader's analysis of the density", "program": "our DFT code", "known_error": "In our tests on over 100 crystals, our DFT code's and VASP's mean charges of an element differed by 0.01 e in the median, and by about 0.3 e at most, in perchlorates, where our DFT code's match a calculation with all the electrons."}, "notes": ["Sites are numbered by element in the order of the structure's list, and are given only where an element's atoms differ by 0.05 e or more.", "A Bader charge is not an oxidation state: in a salt it's usually smaller, and in an alloy it also counts how the atoms share the space.", "Our own script averages the atoms' charges, and gives any maximum of the density on a bond between two like atoms of a non-metal or metalloid to those atoms.", "The remaining notes are on the crystal's structure and ground state.", "In a wide-gap oxide of Ti, V, Nb, Ta, Mo or W, the gap in r²SCAN is typically 0 to 15% below the measured edge of absorption, by our tests."], "values": {"mean_charges_e": {"Ca": 1.64, "Al": 2.61, "Ti": 2.4, "Nb": 2.93, "Si": 3.31, "O": -1.49}, "charges_of_unlike_sites_e": {"O1": -1.35, "O2": -1.53, "O3": -1.55, "O4": -1.53, "O5": -1.54, "O6": -1.53, "O7": -1.53, "O8": -1.66, "O9": -1.55, "O10": -1.2, "O11": -1.2, "O12": -1.55, "O13": -1.54, "O14": -1.53, "O15": -1.66, "O16": -1.53, "O17": -1.52, "O18": -1.54, "O19": -1.55, "O20": -1.2, "O21": -1.2, "O22": -1.55, "O23": -1.55, "O24": -1.53, "O25": -1.53}, "mean_basin_volumes_Å3": {"Ca": 11.9, "Al": 3.2, "Ti": 6.7, "Nb": 8.7, "Si": 2.8, "O": 14.1}}, "structure": {"cell": {"a": 6.573, "b": 7.038, "c": 21.963, "alpha": 86.77, "beta": 81.62, "gamma": 66.2}, "sites": [["Ca", "2i", 0.0651, 0.2335, 0.8684], ["Ca", "2i", 0.1379, 0.7538, 0.732], ["Ca", "2i", 0.2657, 0.2498, 0.4681], ["Ca", "2i", 0.3326, 0.7467, 0.3317], ["Ca", "2i", 0.4754, 0.2343, 0.068], ["Al", "1a", 0, 0, 0], ["Ti", "2i", 0.2009, 0.0013, 0.6], ["Ti", "2i", 0.2008, 0.5014, 0.6002], ["Ti", "2i", 0.3975, -0.0039, 0.2004], ["Ti", "2i", 0.3975, 0.4965, 0.1991], ["Nb", "1c", 0, 0.5, 0], ["Si", "2i", 0.0668, 0.7552, 0.8727], ["Si", "2i", 0.1382, 0.2514, 0.7278], ["Si", "2i", 0.2636, 0.7497, 0.4724], ["Si", "2i", 0.3341, 0.2486, 0.3275], ["Si", "2i", 0.454, 0.7547, 0.072], ["O", "2i", 0.0139, 0.2451, 0.9728], ["O", "2i", 0.0553, 0.383, 0.0862], ["O", "2i", 0.0572, 0.1191, 0.6849], ["O", "2i", 0.0697, 0.5917, 0.2249], ["O", "2i", 0.0958, 0.0831, 0.1735], ["O", "2i", 0.1009, 0.9094, 0.4259], ["O", "2i", 0.1263, 0.409, 0.3742], ["O", "2i", 0.1433, 0.8842, 0.9171], ["O", "2i", 0.1414, 0.6171, 0.515], ["O", "2i", 0.1877, 0.751, 0.6282], ["O", "2i", 0.2153, 0.2505, 0.572], ["O", "2i", 0.2594, 0.3853, 0.6854], ["O", "2i", 0.2527, 0.1157, 0.2849], ["O", "2i", 0.275, 0.5966, 0.8259], ["O", "2i", 0.2932, 0.9134, 0.0261], ["O", "2i", 0.3016, 0.088, 0.7736], ["O", "2i", 0.3338, 0.4061, 0.9746], ["O", "2i", 0.3402, 0.6154, 0.1147], ["O", "2i", 0.344, 0.8832, 0.515], ["O", "2i", 0.3868, 0.7469, 0.2279], ["O", "2i", 0.4089, 0.2479, 0.1717], ["O", "2i", 0.4552, 0.3819, 0.2848], ["O", "2i", 0.4576, 0.1185, 0.8851], ["O", "2i", 0.4716, 0.5891, 0.4258], ["O", "2i", 0.4972, 0.0887, 0.3738]], "relaxed_in": "r²SCAN", "starting_structure": "a calculated one from the Materials Project"}, "ground_state": {"method": "r²SCAN", "program": "our DFT code", "energy_above_hull_meV_per_atom": 2, "magnetic_order": "none"}, "run_times": {"this_property": ["Our DFT code, r²SCAN single point with Bader charges (80 atoms, 50 k-points): 2.6 min on 16 vCPUs (Intel Xeon)."]}}